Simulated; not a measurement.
{"formula": "YBiO3", "space_group": "R-3", "property": "electric field gradients and quadrupole couplings", "method": {"name": "r²SCAN", "program": "dft", "known_error": "In our tests on 74 crystals, 83 quadrupole couplings of various elements lay typically 10% from the measured ones, and within 25% four times in five, though small ones can be far off."}, "notes": ["The gradients are for atoms at rest. Vzz is the tensor's principal value of largest size. A coupling is the size of eQVzz/h, for the isotope's tabulated quadrupole moment Q (Stone, IAEA, INDC(NDS)-0833, 2021, and for Bi arXiv:2503.19488). The gradients are calculated with harder PAW data than usual, which can change the gradients at elements other than Bi by about a tenth.", "Spin–orbit coupling is left out, which can move the gradients at and beside Bi. In our tests it moved some heavy elements' by next to nothing, and Bi's in Bi₂Se₃ by over half.", "The remaining notes are on the crystal's structure and ground state.", "With spin–orbit coupling a gap in r²SCAN is usually too narrow, so it needn't be nearer the real one than the gap without."], "caution": "The crystal's structure or ground state is in some doubt; see the notes after the results.", "structure": {"cell": {"a": 6.026, "c": 14.748}, "sites": [["Y", "6c", 0, 0, 0.1389], ["Bi", "6c", 0, 0, 0.3572], ["O", "18f", 0.0424, 0.2902, 0.7465]], "relaxed_in": "r²SCAN", "starting_structure": "a calculated one from the Alexandria database"}, "values": {"sites": {"Y": {"Vzz_1e21_V_per_m2": 3.0, "asymmetry": 0.0}, "Bi": {"Vzz_1e21_V_per_m2": -38.2, "asymmetry": 0.0, "Vzz_axis": "along c", "isotope": "209Bi", "quadrupole_coupling_size_MHz": 390, "highest_NQR_line_MHz": 65.0}, "O": {"Vzz_1e21_V_per_m2": 4.18, "asymmetry": 0.7, "isotope": "17O", "quadrupole_coupling_size_MHz": 2.59, "highest_NQR_line_MHz": 0.719}}}, "ground_state": {"method": "r²SCAN", "program": "dft", "energy_above_hull_meV_per_atom": 79, "magnetic_order": "none"}, "notes_on_the_results": {"notes": ["By Löwdin's projections, Bi's p orbital along the axis of Vzz holds 0.64 electrons, and the two across it 0.53 each on average. These counts move charge from anions to cations, so they compare only between sites with like neighbours, and to about 0.03 electron. In our tests an imbalance of under 0.2 electron followed the gradient poorly.", "The remaining notes are on the crystal's structure and ground state.", "Another structure of this formula, one built by analogy in space group C2/c, lies 28 meV per atom below the crystal.", "Without spin–orbit coupling, a wide gap in r²SCAN of an oxide of Bi is typically within about 10% of the measured edge of absorption."]}, "run_times": {"this_property": ["r²SCAN single point with electric field gradients (10 atoms, 6×6×6 k-mesh, 800 eV cutoff): 13 s on 4 vCPUs (AMD EPYC).", "r²SCAN single point (10 atoms, 6×6×6 k-mesh): 8 s on 4 vCPUs (AMD EPYC).", "Together these used 84 vCPU-seconds."]}}